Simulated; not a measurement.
{"formula": "GeSi3O8", "space_group": "P3_221", "property": "point defect", "of": {"defect": "Si vacancy", "site_is_one_of": [["Si", "3a", 0.7296, 0, "2/3"], ["Si", "6c", 0.232, 0.5026, 0.6811]]}, "method": {"name": "r²SCAN supercell at one k-point, searched from several starting structures in PBEsol, corrected for its size, and set against HSE06's band edges", "program": "VASP 6.6.1, with our DFT code for the band edges and the permittivity, and pydefect 0.10.1 for the correction", "known_error": "This sort of defect wasn't checked systematically, but donors' levels deeper than 0.1 eV were 0.4 eV from measured ones on average, and anion vacancies' 0.6 eV; formation energies were 0.5 eV off for Schottky and Frenkel pairs, nearly all in halides, and a like calculation of neutral oxygen vacancies was 0.8 eV off."}, "notes": ["Charges from +4 to −4 were calculated, in a supercell of 72 atoms whose images lie 9.9 Å apart. There, at one mean-value k-point, away from Γ, VASP relaxed 60 defect structures with PBEsol, and then, with r²SCAN, the best at each charge that the defect held. A relaxation stops, often at its first step in the second functional, once it is predicted to gain under 4 meV more in the first or 8 meV in the second, and that gain is counted. One that runs out of steps may have up to 50 meV left. The size correction (after Kumagai and Oba) uses a static permittivity of 4.7 to 5.0 by axis.", "Only the nearest neighbours are listed, so longer bonds may be left out.", "The remaining notes are on the crystal's structure and ground state.", "The gap in r²SCAN is typically 20 to 30% too narrow, by our tests."], "caution": "Some of these results are doubtful; see the notes after them.", "structure": {"cell": {"a": 9.877, "c": 5.465}, "sites": [["Ge", "3a", 0.2359, 0, "2/3"], ["Si", "3a", 0.7296, 0, "2/3"], ["Si", "6c", 0.232, 0.5026, 0.6811], ["O", "6c", 0.0582, 0.8527, 0.5585], ["O", "6c", 0.0658, 0.3701, 0.5717], ["O", "6c", 0.1408, 0.7072, 0.2306], ["O", "6c", 0.2095, 0.6407, 0.7957]], "relaxed_in": "r²SCAN", "starting_structure": "an ordered model of a disordered alloy, made by putting other elements into a structure from the Materials Project or the Crystallography Open Database and relaxing it with the learned potential PET-OMat"}, "values": {"stable_charges": null, "transition_levels": null, "formation_energy_with_fermi_level_at_valence_band_top_eV": null, "formation_energy_with_fermi_level_in_mid_gap_eV": null}, "ground_state": {"method": "r²SCAN", "program": "our DFT code", "energy_above_hull_meV_per_atom": 22, "magnetic_order": "none"}, "notes_on_the_results": {"notes": ["The band edges are HSE06's, by our DFT code, 7.0 eV apart. Aligned by the mean electrostatic potential, HSE06's valence-band top lies 0.87 eV below r²SCAN's, and its conduction-band bottom 0.35 eV above r²SCAN's, whose gap is 5.75 eV with the supercell's settings. Unless it is said below, a deep level stays put while those edges move, so its depth changes by that edge's shift.", "The defect's levels aren't settled, since at a charge of 0, −1, −2, −3 and −4 the whole cell rearranged. Started from the same rearrangement, the perfect supercell gains nothing that matters in PBEsol, so the rearrangement is the defect's own, and reaches too far for this cell.", "The study goes on without counting those runs of the defect, so none of the numbers below is settled. That leaves no calculated state at a charge of −1, −3 and −4, though one there may be stable. It may lie far lower, so any formation energy below may be far too high, and any charge beyond those that were calculated is a guess. As the Fermi level rises through the gap, the defect's charge goes from +3 to +1, then 0, then −2. (+3/+1) lies 1.29 eV above the valence-band top and 5.68 eV below the conduction-band bottom. It takes more than one electron at once (negative U), and there the charge +2 lies 0.52 eV higher. (+1/0) lies 2.22 eV above the valence-band top and 4.75 eV below the conduction-band bottom. (0/−2) isn't settled: at a charge of −1, a state that holds its hole may be missing. Whatever that state's energy, the charges 0 and −2 cross 3.87 eV above the valence-band top and 3.10 eV below the conduction-band bottom. The charge of 0 may not be stable at all, since the state at a charge of −1 may lie lower.", "At a charge of −2, one O atom nearby moves 1.1 Å, and then has 1 O at 1.47 Å, while 4 other O atoms move 0.6 to 1.0 Å. At a charge of 0, one O atom nearby moves 2.4 Å, into the empty site, and then has 1 O at 1.49 Å and 1 Ge at 1.80 Å, while 2 other O atoms move 1.3 to 1.5 Å, and 3 atoms have between them formed 2 O–O bonds of 1.43 to 1.49 Å. At a charge of +1, with one unpaired electron and 82% of the atoms' spin on two O, one O atom nearby moves 1.6 Å, into the empty site, and then has 2 O at 1.37 to 1.44 Å. At a charge of +3, with one unpaired electron and 90% of the atoms' spin on three O, one O atom nearby moves 1.6 Å, into the empty site, and then has 2 O at 1.36 to 1.42 Å, while one other O atom moves 1.3 Å towards the site, and 4 atoms have between them formed 3 O–O bonds of 1.36 to 1.42 Å.", "Formation energy, not settled: 7.71 eV with the Fermi level in mid-gap (2.90 eV at the valence-band top and 1.52 eV at the conduction-band bottom), under the conditions of growth that favour the defect most, with a chemical potential, counted from the element at 0 K, of −6.86 eV for Si, in equilibrium with O₂ gas at 1000 K and 1 bar and solid SiO₂ from the Materials Project. Under the conditions that favour it least, it costs 3.25 eV more. These energies put the crystal 22 meV per atom above its competing phases of other formulas, which is within the functional's error, so it is taken as level with them, which narrows the chemical potentials' range or fixes them.", "At a charge of +1 the defect can capture an electron from the conduction-band bottom, which frees 4.75 eV. Its luminescence isn't settled, since its levels aren't, so these numbers are only for information. The atoms then rearrange, by 20.8 amu^½ Å in mass-weighted distance, and give 1.27 eV to phonons, so the emission peaks at 3.47 eV. Of that relaxation, 0.37 eV is the correction for the cell's size, mostly for the ions' polarisation beyond it. The motion and its forces are only those within the cell. An atom moves by 1.5 Å or more, so that distance is too long if a like site lies nearer. By the forces that set off that motion, the phonons' mean energy is 81 meV, and so the Huang–Rhys factor is 16. That makes the band 0.75 eV wide at half its height in the cold, and 0.79 eV at 300 K. The two states' parabolas cross 2.4 eV up, which is the classical barrier to capture without light. Any error in HSE06's gap passes into these energies.", "At a charge of +4, +2, 0, −2, −3 and −4 at least one starting structure didn't settle, or rearranged the whole cell, and is left out. It didn't settle on every site, so a lower one may have been missed. At a charge of −2 or above, the vacancy's holes can bond the anions around it in many ways. So further starting structures brought those anions together, or moved one towards the empty site. The most promising new structures, if any, were also relaxed in r²SCAN, and count where it finds them clearly lower. A still lower one isn't ruled out. Not every starting structure settled in the search for a distortion that traps a hole at a charge of −2, so a lower state at a charge of −1 may have been missed.", "These further numbers aren't settled. States at a charge of 0, −1, −2, −3 and −4 aren't counted, since the whole cell rearranged. If they are counted, then by r²SCAN's own states, at +4, +3, +2, +1, 0, −1, −2, −3 and −4, (+1/0) lies 1.50 eV above the valence-band top, the metastable (−1/−2) lies 2.75 eV above the valence-band top, (0/−2) lies 3.45 eV below the conduction-band bottom, (−2/−4) lies 2.23 eV below the conduction-band bottom, the uncounted state at a charge of −1 misses being stable by 0.77 eV and the uncounted state at a charge of −3 misses being stable by 0.96 eV. The formation energy in mid-gap is then 6.99 eV, under the conditions of growth that favour the defect most."]}, "run_times": {"this_property": ["Our DFT code, r²SCAN single point (36 atoms, 36 k-points): 25 s on 4 vCPUs (AMD EPYC).", "Our DFT code, HSE06 single point with band energies (36 atoms, 16 k-points, bands at 1 k-point): 73 s on 16 vCPUs (AMD EPYC).", "Our DFT code, r²SCAN single point with band energies (36 atoms, 45 k-points, bands at 4 k-points): 38 s on 4 vCPUs (AMD EPYC).", "Our DFT code, r²SCAN DFPT Γ-point phonons, permittivity and Born charges with their ground state (36 atoms, 36 k-points, further k-points of its own for the field's response): 1.9 min on 16 vCPUs (AMD EPYC).", "pydefect, finite-size charge corrections, 67 runs: 2 to 3 s each on 4 vCPUs, summing to 2.8 min.", "Its runs, timed or not, include those on the perfect crystal, and any on an element, but not those behind its hull of competing phases."]}}